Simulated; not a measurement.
{"formula": "Ca4O(PO4)2", "space_group": "P2_1", "property": "elastic stiffness", "method": {"name": "r²SCAN, from the stresses under strains of about 1% with the atoms relaxed, at 0 K", "program": "dft", "known_error": "In our tests of r²SCAN on semiconductors and insulators without moments, the bulk modulus was typically 6% from the measured one (167 crystals), and the shear modulus 4%, mostly too high (57)."}, "notes": ["The constants are the independent ones, in Voigt's notation, with x along a and y in the plane of a and b.", "The first three moduli are a polycrystal's, as Hill's means of Reuss's and Voigt's bounds, and they give the sound speeds and the Debye temperature. The hydrostatic bulk modulus is a single crystal's, in the limit of zero pressure. The minimum conductivity is Cahill's estimate of what vibrations alone would carry in the same solid fully disordered, at high temperature, and isn't the crystal's.", "An elastically stable crystal can still have unstable vibrations.", "The remaining notes are on the crystal's structure and ground state.", "The gap in r²SCAN is typically 20 to 30% too narrow, by our tests."], "values": {"bulk_modulus_GPa": 84.9, "shear_modulus_GPa": 44.9, "young_modulus_GPa": 115, "poisson_ratio": 0.28, "elastically_stable": true, "elastic_constants_GPa": {"C11": 169, "C12": 53.6, "C13": 56.3, "C22": 141, "C23": 42.4, "C33": 155, "C44": 37.8, "C55": 42.7, "C66": 42.2, "C15": 1.0, "C25": 1.8, "C35": 3.7, "C46": 1.5}, "density_g_per_cm3": 3.09, "hydrostatic_bulk_modulus_GPa": 84.3, "bulk_modulus_bounds_GPa": [84.3, 85.5], "shear_modulus_bounds_GPa": [44.5, 45.4], "universal_anisotropy_index": 0.11, "bulk_over_shear_modulus": 1.89, "young_moduli_along_x_y_z_GPa": [137, 119, 131], "linear_compressibilities_along_x_y_z_per_TPa": [3.07, 4.73, 4.06], "longitudinal_sound_speed_km_per_s": 6.85, "transverse_sound_speed_km_per_s": 3.82, "mean_sound_speed_km_per_s": 4.25, "debye_temperature_K": 536, "minimum_lattice_thermal_conductivity_W_per_m_K": 1.4}, "measured": ["Measured: density 3.05 g/cm³ (monoclinic)."], "structure": {"cell": {"a": 6.999, "b": 11.944, "c": 9.432, "beta": 90.85}, "sites": [["Ca", "2a", 0.0133, 0, 0.3628], ["Ca", "2a", 0.0324, 0.7748, 0.8935], ["Ca", "2a", 0.2301, 0.2348, 0.4683], ["Ca", "2a", 0.248, 0.5098, 0.0127], ["Ca", "2a", 0.2583, 0.0395, 0.7436], ["Ca", "2a", 0.2708, 0.7312, 0.2526], ["Ca", "2a", 0.4675, 0.2297, 0.1027], ["Ca", "2a", 0.4867, 0.9848, 0.4127], ["P", "2a", 0.2319, 0.3229, 0.7852], ["P", "2a", 0.239, 0.008, 0.0895], ["P", "2a", 0.2368, 0.4726, 0.3198], ["P", "2a", 0.2904, 0.7571, 0.6248], ["O", "2a", 0.0425, 0.2985, 0.7064], ["O", "2a", 0.0797, 0.5491, 0.2612], ["O", "2a", 0.0825, 0.958, 0.9929], ["O", "2a", 0.096, 0.6955, 0.6263], ["O", "2a", 0.1653, 0.1172, 0.1596], ["O", "2a", 0.2089, 0.4347, 0.4745], ["O", "2a", 0.2288, 0.2952, 0.9446], ["O", "2a", 0.2309, 0.0592, 0.5099], ["O", "2a", 0.2476, 0.3655, 0.227], ["O", "2a", 0.2645, 0.6932, 0.0156], ["O", "2a", 0.2705, 0.4509, 0.774], ["O", "2a", 0.2901, 0.9293, 0.2137], ["O", "2a", 0.2891, 0.8419, 0.75], ["O", "2a", 0.3276, 0.8143, 0.4835], ["O", "2a", 0.3851, 0.2528, 0.7113], ["O", "2a", 0.4137, 0.0373, -0.0014], ["O", "2a", 0.4218, 0.5406, 0.314], ["O", "2a", 0.4585, 0.6748, 0.6578]], "relaxed_in": "r²SCAN", "starting_structure": "a measured one from the Crystallography Open Database"}, "ground_state": {"method": "r²SCAN", "program": "dft", "energy_above_hull_meV_per_atom": 0, "magnetic_order": "none"}, "run_times": {"this_property": ["r²SCAN relaxation in a fixed cell for the elastic constants, 6 runs (60 atoms, 24 k-points): from 73 s to 2.0 min (both of those: 5 steps) on 16 vCPUs (AMD EPYC), summing to 9.3 min.", "r²SCAN relaxation in a fixed cell for the elastic constants (60 atoms, 24 k-points, 5 steps): 2.6 min on 4 vCPUs (Intel Xeon 6975P-C).", "r²SCAN relaxation in a fixed cell for the elastic constants, 2 runs (60 atoms, 24 k-points): 5 s (6 steps) and 6 s (5 steps) on one H100 GPU.", "Together these used 2.7 vCPU-hours and 11 s of an H100."]}}